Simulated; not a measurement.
{"formula": "La2YCoIn", "space_group": "P4/mmm", "property": "Bader charges", "method": {"name": "r²SCAN, with Bader's analysis of the density", "program": "our DFT code", "known_error": "In our tests on over 100 crystals, our DFT code's and VASP's mean charges of an element differed by 0.01 e in the median, and by about 0.3 e at most, in perchlorates, where our DFT code's match a calculation with all the electrons."}, "notes": ["A Bader charge is not an oxidation state: in a salt it's usually smaller, and in an alloy it also counts how the atoms share the space.", "Our own script averages the atoms' charges, and gives any maximum of the density on a bond between two like atoms of a non-metal or metalloid to those atoms.", "Electrons between the atoms, as in an electride, count as an atom's unless the density has a maximum there.", "The remaining notes are on the crystal's structure and ground state.", "r²SCAN puts the magnetic metals Cr, Fe and Co too low in energy beside many of their compounds, so one that has been made can seem unstable, most of all where that element is among its competing phases."], "values": {"mean_charges_e": {"La": 0.97, "Y": 1.47, "Co": -1.52, "In": -1.88}, "mean_basin_volumes_Å3": {"La": 26.3, "Y": 20.1, "Co": 21.6, "In": 49.4}}, "structure": {"cell": {"a": 5.104, "c": 5.518}, "sites": [["La", "2e", 0, 0.5, 0.5], ["Y", "1a", 0, 0, 0], ["Co", "1b", 0, 0, 0.5], ["In", "1c", 0.5, 0.5, 0]], "relaxed_in": "r²SCAN", "starting_structure": "a calculated one from the Alexandria database"}, "ground_state": {"method": "r²SCAN", "program": "our DFT code", "energy_above_hull_meV_per_atom": 81, "magnetic_order": "none"}, "run_times": {"this_property": ["Our DFT code, r²SCAN single point with Bader charges (5 atoms, 588 k-points): 17 s on 4 vCPUs (AMD EPYC)."]}}